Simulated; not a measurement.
{"formula": "MoN2F4", "space_group": "P-1", "property": "dielectric response", "method": {"name": "r²SCAN+U+rVV10 (U = 2.7 eV on Mo) finite displacements for the vibrations and the Born charges, by forces and Berry phases, and HSE06 perturbation theory for the electronic permittivity, at 0 K, in its magnetic order", "program": "dft", "known_error": "In our tests of this method on magnetic insulators in which HSE06 gave a value, most of them with a U, the electronic permittivity was typically 5% from the measured one (12 crystals, whose mean errors reached 10%), and the static one typically 7% (15, many measured at room temperature, whose mean errors reached 21%), but no tested crystal was made of layers or chains or had a moment on a 4d or 5d metal."}, "notes": ["Perturbation theory here doesn't take r²SCAN with spin, so the electronic permittivity is HSE06's, on the same structure.", "The indices and the reflectance, at normal incidence, hold well below the gap and above the vibrations, and the polarisability is by Clausius and Mossotti's relation. A single permittivity is a mean over directions, and the single index and the reflectance follow from the mean electronic permittivity. The principal indices are listed lowest first, and the birefringence is their spread.", "Tensors have x along a and y in the plane of a and b, and a Born tensor is that of the atom at its site's listed position, with a row for each direction of the field. An element's sites are numbered in the structure's order.", "The listed frequencies are harmonic, at Γ and transverse, with each degenerate set given once. Stability away from Γ wasn't calculated.", "The remaining notes are on the crystal's structure and ground state.", "r²SCAN+U+rVV10 can choose the wrong magnetic order, or give one to a crystal that really has none."], "caution": "Some of these results are doubtful; see the notes after them.", "structure": {"cell": {"a": 3.276, "b": 4.461, "c": 8.276, "alpha": 114.96, "beta": 91.38, "gamma": 91.27}, "sites": [["Mo", "1a", 0, 0, 0], ["N", "2i", 0.5389, 0.1103, 0.4897], ["F", "2i", -0.0034, 0.7877, 0.1535], ["F", "2i", 0.4999, 0.7358, 0.8681]], "relaxed_in": "r²SCAN+U+rVV10 (U = 2.7 eV on Mo)", "starting_structure": "a calculated one from the Alexandria database"}, "values": {"static_permittivity": null, "electronic_permittivity": 2.17, "ionic_permittivity": null, "refractive_index": 1.47, "principal_refractive_indices": [1.35, 1.509, 1.549], "birefringence": 0.198, "reflectance_below_the_gap": 0.036, "electronic_polarisability_Å3_per_formula_unit": 7.32, "static_permittivity_tensor": null, "electronic_permittivity_tensor": [[2.38, 0.05, 0.02], [0.05, 2.22, -0.17], [0.02, -0.17, 1.9]], "born_charges_e": [{"site": "Mo", "mean": 4.08, "tensor": [[5.46, 0.36, 0.37], [0.26, 4.1, -0.79], [0.22, -0.83, 2.66]]}, {"site": "N", "mean": 0.0, "tensor": [[0.01, 0, -0.01], [0, -0.01, 0], [-0.01, 0.01, 0.02]]}, {"site": "F1", "mean": -0.96, "tensor": [[-0.6, -0.08, -0.04], [-0.05, -1.44, 0.61], [-0.02, 0.52, -0.83]]}, {"site": "F2", "mean": -1.08, "tensor": [[-2.13, -0.1, -0.14], [-0.08, -0.6, -0.21], [-0.08, -0.11, -0.52]]}], "infrared_active_frequencies_cm-1": [29, 39, 65, 109, 203, 272, 390, 499, 667], "permittivity_that_each_adds": null, "other_optical_frequencies_cm-1": [54, 94, 108, 152, 267, 420, 485, 647, 2413], "highest_polar_longitudinal_frequency_cm-1": 738}, "ground_state": {"method": "r²SCAN+U+rVV10", "program": "dft", "energy_above_hull_meV_per_atom": 70, "magnetic_order": "antiferromagnetic"}, "notes_on_the_results": {"notes": ["The static permittivity is too unsure to count as a result. It rests on a polar vibration so soft, at 39 cm⁻¹, that a small error in the forces would change it by more than a fifth. As calculated, the static permittivity would be principal values of 2.35, 3.40 and 32.7, with a mean of 12.8. The lowest vibration that adds 0.1 or more is at 29 cm⁻¹ (kinetic energy 83% N and 12% Mo). The polar vibrations' mean frequency, weighted by what each adds and taken over inverse squares, is only roughly 43 cm⁻¹.", "The lowest optical vibration's kinetic energy is 83% N and 12% Mo, and the highest one's 100% N.", "The lowest vibration at Γ, at 29 cm⁻¹, is too near zero to tell whether the crystal would distort.", "The structure's symmetry forbids piezoelectricity.", "For comparison, the crystal was relaxed again and calculated wholly in PBEsol, with a U of 4.38 eV on Mo, without dispersion forces. Its volume there is 24.7% larger. Its gap on the k-mesh is then 1.84 eV. That gives a mean electronic permittivity of 1.96 and no firm static one, with the lowest vibration at 11 cm⁻¹. That relaxation, and any run in PBEsol with phonons or Berry phases, count in this record's times, but not in its values.", "The remaining notes are on the crystal's structure and ground state.", "A U works against bonds between atoms of Mo or W, and favours moments in their place. In this crystal, atoms of Mo or W have moments, and their polyhedra share edges or faces. Not all such neighbours really bond. But if these do, their moments, their couplings and the gap may be false, and a form with shorter bonds may be more stable.", "The gap in r²SCAN+U+rVV10 may be too narrow, but a U on Mo or W can also open a gap in a crystal that is really a metal."]}, "run_times": {"this_property": ["r²SCAN+U+rVV10 finite-difference Γ-point phonons with their ground state (28 atoms, 40 k-points, spin-polarised): 15 min on 16 vCPUs (AMD EPYC).", "r²SCAN+U+rVV10 single point with Berry-phase polarisation, 43 runs (28 atoms, 72 k-points, spin-polarised): 21 to 63 s each on 16 vCPUs (AMD EPYC), summing to 35 min.", "HSE06 single point (28 atoms, 12 k-points, spin-polarised): 7.2 min on 16 vCPUs (AMD EPYC).", "HSE06 DFPT permittivity and Born charges with their ground state (28 atoms, 12 k-points, further k-points of its own for the field's response, spin-polarised): 4.8 min on 32 vCPUs (AMD EPYC).", "PBEsol+U single point, 2 runs (28 atoms, 24 k-points, spin-polarised): 8 to 10 s each on 16 vCPUs (AMD EPYC).", "PBEsol+U search for the lowest filling of the orbitals (28 atoms, 10 k-points, spin-polarised, light settings): 2.3 min on 4 vCPUs (AMD EPYC).", "PBEsol+U relaxation, 3 runs (28 atoms, spin-polarised): from 10 s (20 k-points, 2 steps) to 75 s (24 k-points, 25 steps) on 16 vCPUs (AMD EPYC), summing to 1.9 min.", "PBEsol+U single point with band energies, 2 runs (28 atoms, 84 k-points, spin-polarised): 28 s (bands at 37 k-points) and 40 s (bands at 70 k-points) on 16 vCPUs (AMD EPYC).", "PBEsol+U DFPT Γ-point phonons, permittivity and Born charges with their ground state (28 atoms, 28 k-points, further k-points of its own for the field's response, spin-polarised): 3.0 min on 16 vCPUs (AMD EPYC).", "Together these used 20 vCPU-hours."]}}